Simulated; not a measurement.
{"formula": "BaAg3Ge", "space_group": "I4mm", "property": "relaxed structure and formation energy", "method": {"name": "r²SCAN", "program": "dft", "known_error": "On alloys and other crystals with few anions or none in our tests, it missed measured formation enthalpies by 0.05 eV per atom and volumes by 1.5% on average. Its competing phases and elements may have used any of our builds. Put on one zero, their energies agreed within 0.13 meV per atom in nine of ten, but about one magnetic run in fifty ended in another state."}, "notes": ["A learned potential took the relaxation's first steps, and DFT finished it. No distortion of lower symmetry was looked for, except any that an order of spins or orbitals brings, so the crystal may be unstable against one.", "The hull is built from a list of measured and predicted phases of these elements, in the same method. Most of those were relaxed by a learned potential and then loosely by DFT, which in a few left the potential's cell as it was.", "In our tests the cohesive energies of 22 transition metals missed by 0.4 eV per atom on average, and a compound carries its elements' errors in proportion.", "The states at the Fermi level are averaged over about 0.1 eV.", "A label such as Ag1 counts that element's sites, in the structure's order.", "The formation energy is relative to bcc Ba, fcc Ag and diamond Ge.", "Our list of phases has no other structure of this formula, so none was compared."], "structure": {"cell": {"a": 4.834, "c": 10.232}, "sites": [["Ba", "2a", 0, 0, 0], ["Ag", "2a", 0, 0, 0.3855], ["Ag", "4b", 0, 0.5, 0.2401], ["Ge", "2a", 0, 0, 0.6434]], "relaxed_in": "r²SCAN", "before_relaxation": {"source": "a guess, made by putting other elements into another crystal's structure, and relaxing or resizing it with learned potentials", "space_group": "I4mm", "cell": {"a": 4.741, "c": 10.633}, "sites": [["Ba", "2a", 0, 0, 0], ["Ag", "2a", 0, 0, 0.3925], ["Ag", "4b", 0, 0.5, 0.2393], ["Ge", "2a", 0, 0, 0.6401]]}}, "values": {"formation_energy_eV_per_atom": -0.256, "energy_above_hull_meV_per_atom": 60, "cohesive_energy_eV_per_atom": 3.16, "band_gap_eV": 0.0, "states_at_fermi_level_per_eV_per_atom": 0.38, "unenhanced_sommerfeld_coefficient_mJ_per_K2_per_mol_of_atoms": 0.89, "density_g_per_cm3": 7.41, "volume_Å3_per_atom": 23.91, "magnetic_order": "none", "dimensions_of_bonding": 3, "is_polar": true, "nearest_neighbours_Å": {"Ag–Ge": 2.61, "Ba–Ag": 3.45}, "neighbours": {"Ba": "12 Ag (4 at 3.45, 4 at 3.59 and 4 at 3.61 Å) and 5 Ge (1 at 3.65 and 4 at 3.72 Å)", "Ag1": "1 Ge at 2.64 Å, 4 Ag at 2.84 Å and 4 Ba at 3.61 Å", "Ag2": "2 Ge at 2.61 Å, 2 Ag at 2.84 Å and 4 Ba (2 at 3.45 and 2 at 3.59 Å) [4 more Ag at 3.42 Å]", "Ge": "5 Ag (4 at 2.61 and 1 at 2.64 Å) and 5 Ba (1 at 3.65 and 4 at 3.72 Å)"}, "lowest_mixture_of_other_formulas": [{"formula": "Ba2AgGe3", "space_group": "Fddd", "share_of_atoms": 0.4, "formation_energy_eV_per_atom": -0.621, "structure_is_by_analogy": true}, {"formula": "BaAg13", "space_group": "Fm-3c", "share_of_atoms": 0.35, "formation_energy_eV_per_atom": -0.075, "structure_is_by_analogy": true}, {"formula": "BaAg5", "space_group": "P6/mmm", "share_of_atoms": 0.25, "formation_energy_eV_per_atom": -0.164, "structure_is_from": "the Materials Project"}], "energy_above_that_mixture_meV_per_atom": 60}, "notes_on_the_results": {"notes": ["The relaxed crystal is itself among the listed phases, one built by analogy with a form of BaAu₃Ge.", "No lower state came from starting with parallel spins."]}, "run_times": {"relaxation_and_ground_state": ["The learned potential PET-MAD, first guess at the structure, which DFT may not use (5 atoms): 10 s on 4 vCPUs (Intel Xeon).", "r²SCAN single point, 5 runs (5 atoms): from 7 s (256 k-points, light settings) to 14 s (800 k-points) on 4 vCPUs (AMD EPYC), summing to 54 s.", "r²SCAN relaxation (5 atoms, 400 k-points, 6 steps): 25 s on 4 vCPUs (AMD EPYC).", "r²SCAN single point with band energies (5 atoms, 400 k-points, bands at 199 k-points): 25 s on 4 vCPUs (AMD EPYC).", "Together these used 7.6 vCPU-minutes."]}}